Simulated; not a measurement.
{"formula": "Ba2TiSe3S", "space_group": "Immm", "property": "plasma frequency and Fermi velocity", "method": {"name": "r²SCAN+rVV10", "program": "The DFT code and BoltzTraP2 26.3.1", "known_error": "In our tests on 28 metals, its plasma frequencies missed the measured ones by 13% in the median and were mostly too high, most of all in the magnets Fe and FeSn, at 1.7 and 2.6 times the measured."}, "notes": ["BoltzTraP2 interpolated the bands from 484 irreducible k-points. The sums over the Fermi surface are at 300 K, without spin–orbit coupling. The plasma frequency is Drude's, unscreened. All electrons are taken to have one mean free path λ, which isn't calculated. Correlations that make electrons heavier are left out."], "caution": "Some of these results are doubtful; see the notes after them.", "values": {"plasma_frequency_eV": 0.38, "rms_fermi_velocity_1e5_m_per_s": 2.33, "resistivity_times_mean_free_path_1e-16_ohm_m2": 893, "lowest_plasma_frequency_eV": 0.05, "highest_plasma_frequency_eV": 0.49, "resistivity_times_mean_free_path_along_best_axis_1e-16_ohm_m2": 580, "resistivity_times_mean_free_path_along_worst_axis_1e-16_ohm_m2": null}, "structure": {"cell": {"a": 4.757, "b": 4.969, "c": 16.338}, "sites": [["Ba", "4i", 0, 0, 0.3589], ["Ti", "2a", 0, 0, 0], ["Se", "2d", 0.5, 0, 0.5], ["Se", "4i", 0, 0, 0.1612], ["S", "2b", 0, 0.5, 0.5]], "relaxed_in": "r²SCAN+rVV10", "starting_structure": "a calculated one from the Alexandria database"}, "ground_state": {"method": "r²SCAN+rVV10", "program": "dft", "energy_above_hull_meV_per_atom": 25, "magnetic_order": "none"}, "notes_on_the_results": {"notes": ["The plasma frequency is 0.49 eV along a, 0.44 along b and 0.05 along c, with a root mean square of 0.38. On their own k-mesh, these sums have 0.028 states per eV and atom at the Fermi level.", "The resistivity times λ is 580 × 10⁻¹⁶ Ω m² along a, 625 along b and 29000 along c, with a harmonic mean of 893. A product of over 999 isn't given as a value, since it is only rough, and the k-mesh's noise can make it far too low.", "A plasma frequency under 0.2 eV may be mostly the k-mesh's noise.", "In this method it has few carriers, whose number rests on a slight overlap of the bands, so these figures are only rough.", "The remaining notes are on the crystal's structure and ground state.", "The ground state's bands, in r²SCAN+rVV10, touch or overlap only slightly, and that functional can close a real gap."]}, "run_times": {"this_property": ["r²SCAN+rVV10 single point with band energies, 5 runs (7 atoms, 240 k-points): from 7 s (bands at 73 k-points) to 17 s (bands at 320 k-points) on 16 vCPUs (AMD EPYC), summing to 64 s.", "BoltzTraP2, band interpolation and Boltzmann transport, 3 runs (7 atoms, 4 bands): from 3 s (73 irreducible k-points) to 4 s (484 irreducible k-points) on 4 vCPUs (AMD EPYC), summing to 10 s.", "Together these used 18 vCPU-minutes."]}}